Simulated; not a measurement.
{"formula": "La3MnAlS7", "space_group": "P6_3", "property": "surface energy and band edges", "of": {"face": "(1 0 -1 1)", "terminations": ["half a plane of S, with S at 0.29 Å beneath it as cut", "half a plane of S, with S at 0.83 Å beneath it as cut"]}, "method": {"name": "r²SCAN on a slab", "program": "dft"}, "notes": ["Those differ slightly, which adds to the error of any difference between the runs, and can by itself fail a check.", "The cut leaves half of one plane on each side, and a face that ends in a whole plane can have very different values.", "The cut breaks 12.7 La–S (2.87 to 3.51 Å), 2.7 Mn–S (2.56 to 2.61 Å), 0.9 Al–S (2.22 Å) and 0.9 Mn–Mn (3.03 Å) bonds per nm², for the two new faces together.", "The slab's two sides differ, so its energy and stress are their means, and any pair of numbers is in the order of the terminations.", "The slab is bare and stoichiometric. A learned potential (PET-OMat) chose its cut.", "The remaining notes are on the crystal's structure and ground state.", "r²SCAN can choose the wrong magnetic order, or give one to a crystal that really has none."], "caution": "Some of these results are doubtful; see the notes after them.", "structure": {"cell": {"a": 10.261, "c": 6.064}, "sites": [["La", "6c", 0.1377, 0.3749, 0], ["Mn", "2a", 0, 0, 0.2813], ["Al", "2b", "1/3", "2/3", 0.4198], ["S", "2b", "1/3", "2/3", 0.7851], ["S", "6c", 0.0869, 0.2331, 0.5393], ["S", "6c", 0.1033, 0.5843, 0.2739]], "relaxed_in": "r²SCAN", "starting_structure": "a calculated one from the Materials Project", "slab": {"atoms": 96, "thickness_A": 20.0, "surface_cell": {"a": 10.26, "b": 11.92, "gamma": 64.5}}}, "values": {"mean_surface_energy_J_per_m2": null, "ionisation_energy_eV": null, "electron_affinity_eV": null}, "ground_state": {"method": "r²SCAN", "program": "dft", "energy_above_hull_meV_per_atom": 0, "magnetic_order": "antiferromagnetic"}, "notes_on_the_results": {"notes": ["As cut, the slab has an electric field inside, from a polar cut or from charge that passes between its sides, and it wasn't relaxed. Another termination of this face needn't have one. Such a field tilts a slab's levels, and makes its energy depend on its thickness. So its figures are unreliable, and none is given as a value.", "The remaining notes are on the crystal's structure and ground state.", "Without a U, the gap in r²SCAN of a compound with moments on an open d shell can be several times too narrow."], "on_the_method": {"known_error": "None applies, since it gives no value."}}, "run_times": {"this_property": ["The learned potential PET-OMat, first guess at the structure, which DFT may not use (24 atoms): 11 s on 4 vCPUs (AMD EPYC).", "The learned potential PET-OMat, screening and relaxations of candidate slabs, 6 runs: from 53 s (at most 96 atoms, 1 face) to 4.1 min (at most 96 atoms, 12 faces) on 16 vCPUs, summing to 13 min.", "r²SCAN single point, 19 runs (spin-polarised): from 22 s (24 atoms, 28 k-points) to 5.4 min (72 atoms, 36 k-points, cell with vacuum) on 16 vCPUs (AMD EPYC), summing to 42 min.", "r²SCAN single point (120 atoms, 25 k-points, spin-polarised, cell with vacuum): 30 min on 32 vCPUs (Intel Xeon).", "r²SCAN single point, 3 runs (24 atoms, spin-polarised): from 26 s (16 k-points) to 63 s (24 k-points) on 4 vCPUs (AMD EPYC), summing to 2.2 min.", "r²SCAN relaxation in a fixed cell, 6 runs (spin-polarised, cell with vacuum): from 78 s (48 atoms, 6 k-points, 6 steps) to 5.6 min (72 atoms, 3 k-points, 14 steps) on 16 vCPUs (AMD EPYC), summing to 15 min.", "r²SCAN single point with band energies, 3 runs (8 k-points, bands at 17 k-points, spin-polarised, cell with vacuum): from 4.1 min (72 atoms) to 9.4 min (96 atoms) on 16 vCPUs (AMD EPYC), summing to 19 min.", "r²SCAN single point with band energies (24 atoms, 16 k-points, bands at 1 k-point, spin-polarised): 32 s on 4 vCPUs (AMD EPYC).", "HSE06 single point with band energies (24 atoms, 16 k-points, bands at 3 k-points, spin-polarised): 87 s on 16 vCPUs (AMD EPYC).", "HSE06 single point, 2 runs (48 atoms, 4 k-points, spin-polarised, cell with vacuum): 61 to 63 min each on 16 vCPUs (AMD EPYC).", "HSE06 single point (72 atoms, 2 k-points, spin-polarised, cell with vacuum): 41 min on 32 vCPUs (AMD EPYC).", "r²SCAN single point, 2 runs (96 atoms, 30 k-points, spin-polarised, cell with vacuum): 70 to 73 min each on 32 vCPUs (AMD EPYC).", "Together these used 171 vCPU-hours.", "These runs were for 7 cuts of its faces together."]}}